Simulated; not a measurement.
{"formula": "RbTl2AgBr4", "space_group": "Cmcm", "property": "orbital make-up of the electronic states", "method": {"name": "r²SCAN+rVV10, with Löwdin's projections of the states", "program": "our DFT code", "known_error": "In our tests on 61 crystals, our DFT code and VASP agreed within 0.05 eV on a centre and 1 point on a share nine times in ten, but another choice of orbitals often changes a share by 10 to 60% of itself, and typically moves a centre by 0.1 eV, or by 0.3 for an early metal's d and 0.7 for a metal's p."}, "notes": ["Our DFT code projects the states on free atoms' orbitals, made orthogonal by Löwdin's method, and our own script averages over energy, so counts and shares are approximate.", "A shell's centre is the mean energy of the middle 80% of its filled states, over all its element's atoms, and its marks are the means around their 10% and 90% points. Its count includes its share of the bonds, so a formally empty shell has one too.", "Energies are from the valence-band top, and states are counted down to −12 eV, or −17 for Rb 4p, Tl 6s, Tl 6p and Br 4p. A shell may have gaps between its marks, so its centre is a mean and needn't be a level. Weight in a distant band can pull a mark far out, and the centre too.", "The shares of the highest filled and the lowest empty state are means over any states that are degenerate with them. Those within 0.3 eV can differ, since a flatter band nearby can outweigh that state.", "These states are calculated without spin–orbit coupling, which would split Br 4p, Rb 4p and Tl 6p.", "The remaining notes are on the crystal's structure and ground state.", "r²SCAN+rVV10 puts Cu's and Ag's filled d levels too high, so such a compound's gap is typically 1 to 2 eV too narrow, and can close.", "With spin–orbit coupling a gap in r²SCAN+rVV10 is usually too narrow, so it needn't be nearer the real one than the gap without."], "caution": "Some of these results are doubtful; see the notes after them.", "structure": {"cell": {"a": 4.497, "b": 15.327, "c": 16.17}, "sites": [["Rb", "4c", 0, 0.1077, 0.25], ["Tl", "8f", 0, 0.3645, 0.0544], ["Ag", "4c", 0, 0.8379, 0.25], ["Br", "4a", 0, 0, 0], ["Br", "4c", 0, 0.4378, 0.25], ["Br", "8f", 0, 0.2818, 0.6277]], "relaxed_in": "r²SCAN+rVV10", "starting_structure": "a calculated one from the Alexandria database"}, "values": {"filled_shells": {"Rb 4p": {"electrons_per_atom": 6.0, "centre_eV": -10.27, "lower_mark_eV": -10.3, "upper_mark_eV": -10.2}, "Tl 6s": {"electrons_per_atom": 2.0, "centre_eV": -3.79, "lower_mark_eV": -5.1, "upper_mark_eV": -0.5}, "Tl 6p": {"electrons_per_atom": 0.9, "centre_eV": null, "lower_mark_eV": null, "upper_mark_eV": -1.3}, "Ag 4d": {"electrons_per_atom": 9.9, "centre_eV": -2.67, "lower_mark_eV": -3.8, "upper_mark_eV": -1.1}, "Br 4p": {"electrons_per_atom": 5.5, "centre_eV": -2.14, "lower_mark_eV": -4.0, "upper_mark_eV": -0.9}}, "shares_within_0.3_eV_of_the_valence_band_top_percent": {"Br 4p": 63, "Tl 6s": 28, "Ag 4d": 4, "Tl 6p": 3, "the rest": 1}, "shares_within_0.3_eV_of_the_conduction_band_bottom_percent": {"Tl 6p": 32, "Br 4p": 14, "Tl 6s": 1, "the rest": 53}, "shares_of_the_highest_filled_state_percent": {"Br 4p": 66, "Tl 6s": 27, "Tl 6p": 3, "Ag 4d": 3, "the rest": 1}, "shares_of_the_lowest_empty_state_percent": {"Tl 6p": 31, "Br 4p": 13, "Tl 6s": 1, "the rest": 55}}, "ground_state": {"method": "r²SCAN+rVV10", "program": "our DFT code", "energy_above_hull_meV_per_atom": 42, "magnetic_order": "none"}, "notes_on_the_results": {"notes": ["Part of Tl 6p lies far down, among the s bands, which pull its lower mark down to −14.3 eV, and can pull its centre too, which comes out at −4.28 eV, so neither is given as a value.", "The highest energy at which Rb 4p holds most of the states is −10.31 eV, with no empty range between that and the next filled states.", "The rest of the states lies in shells that aren't named, such as most elements' outer s, or in no orbital, as between the atoms. At the conduction-band bottom it is so large that the named shells are a poor description. Most metals' empty p shells aren't projected on, so their neighbours' counts and shares take in part of that weight."]}, "run_times": {"this_property": ["Our DFT code, r²SCAN+rVV10 single point with density of states (16 atoms, 108 k-points, 676-point k-mesh for the density of states): 2.0 min on 16 vCPUs (Intel Xeon)."]}}